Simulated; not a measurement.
{"formula": "Ir2S3", "space_group": "Pbcn", "property": "relaxed structure and ground state", "method": {"name": "optB86b-vdW", "program": "VASP 6.6.1", "in_general": "The crystal is relaxed with density functional theory in VASP, a plane-wave PAW code, using optB86b-vdW, a nonlocal van der Waals functional, with spin. DFT starts from a learned potential's guess (PET-MAD or PET-OMat) where that lies near the starting structure, and from the starting structure too where the guess goes far. A few collinear magnetic orders are tried wherever a moment survives, and the relaxation keeps the starting symmetry unless such an order lowers it. All this is at 0 K, for perfectly ordered crystals, without zero-point energy, spin–orbit coupling or a Hubbard U. VASP gives the energies, forces and stresses, and our own optimiser moves the atoms and the cell, with the stress corrected for the finite cutoff."}, "values": {"volume_Å3_per_atom": 15.84, "density_g_per_cm3": 10.08, "formation_energy_eV_per_atom": -0.432, "band_gap_eV": 0.77, "least_direct_gap_eV": 0.82, "magnetic_order": "none"}, "structure": {"cell": {"a": 8.498, "b": 6.04, "c": 6.173}, "sites": [["Ir", "8d", 0.1085, 0.2491, 0.0298], ["S", "4c", 0, 0.5447, 0.25], ["S", "8d", 0.1503, 0.1092, 0.3906]], "relaxed_in": "optB86b-vdW", "starting_structure": "a calculated one from the Materials Project", "before_relaxation": {"space_group": "Pbcn", "cell": {"a": 8.514, "b": 6.04, "c": 6.175}, "sites": [["Ir", "8d", 0.108, 0.2492, 0.0296], ["S", "4c", 0, 0.5447, 0.25], ["S", "8d", 0.1501, 0.1094, 0.3911]]}}, "notes_on_the_results": {"notes": ["Relaxed Ir₂S₃: space group Pbcn, 20 atoms in the primitive cell, 15.84 Å³ per atom, 10.08 g/cm³", "Neighbours: Ir has 6 S at 2.32 to 2.43 Å [IrS₆ octahedron, angles 78 to 109°]. S1 has 4 Ir (2 at 2.32 and 2 at 2.43 Å). S2 has 4 Ir (1 at 2.36, 1 at 2.38 and 2 at 2.41 Å). The shortest Ir–Ir distance is 3.28 Å.", "Formation energy: −0.432 eV per atom, from fcc Ir (space group Fm-3m) and orthorhombic S₈ (space group Fddd).", "Magnetism: no moments survive from a start with parallel spins.", "Band gap (optB86b-vdW): 0.77 eV, indirect, from Γ to a point near k = (0, 0.25, 0). At their nearest, the two edges' k-points lie 0.26 Å⁻¹ apart. The least direct gap is 0.82 eV, at Γ. Here k is in the reciprocal axes of the conventional cell."]}, "run_times": {"this_calculation": ["VASP, optB86b-vdW single point, 3 runs (20 atoms): from 63 s (3×3×3 k-mesh, spin-polarised, light settings) to 92 s (64 k-points) on 32 vCPUs (AMD EPYC), summing to 4.0 min.", "The learned potential PET-OMat, finite-difference Hessian to precondition DFT's relaxation (20 atoms): 9 s on 4 vCPUs (Intel Xeon).", "VASP, optB86b-vdW relaxation (20 atoms, 36 k-points, 3 steps): 2.2 min on 32 vCPUs (AMD EPYC).", "VASP, optB86b-vdW single point with band energies (20 atoms, 72 k-points, bands at 129 k-points): 4.0 min on 32 vCPUs (AMD EPYC).", "Together these used 5.5 vCPU-hours."]}}